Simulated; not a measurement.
{"formula": "Ba2Ni2Sn2N", "space_group": "C2/m", "property": "Bader charges", "method": {"name": "r²SCAN, with Bader's analysis of the density", "program": "our DFT code", "known_error": "In our tests on over 100 crystals, our DFT code's and VASP's mean charges of an element differed by 0.01 e in the median, and by about 0.3 e at most, in perchlorates, where our DFT code's match a calculation with all the electrons."}, "notes": ["A Bader charge is not an oxidation state: in a salt it's usually smaller, and in an alloy it also counts how the atoms share the space.", "Our own script averages the atoms' charges, and gives any maximum of the density on a bond between two like atoms of a non-metal or metalloid to those atoms.", "Electrons between the atoms, as in an electride, count as an atom's unless the density has a maximum there.", "The values leave out spin–orbit coupling."], "structure": {"cell": {"a": 12.719, "b": 4.253, "c": 7.756, "beta": 125.27}, "sites": [["Ba", "4i", 0.4427, 0, 0.189], ["Ni", "4i", 0.1556, 0, 0.2275], ["Sn", "4i", 0.207, 0, 0.6044], ["N", "2a", 0, 0, 0]], "relaxed_in": "r²SCAN", "starting_structure": "a calculated one from the Alexandria database"}, "values": {"mean_charges_e": {"Ba": 1.28, "Ni": -0.26, "Sn": -0.35, "N": -1.33}, "mean_basin_volumes_Å3": {"Ba": 28.4, "Ni": 17.9, "Sn": 32.2, "N": 14.2}}, "ground_state": {"method": "r²SCAN", "program": "our DFT code", "energy_above_hull_meV_per_atom": 0, "magnetic_order": "none"}, "run_times": {"this_property": ["Our DFT code, r²SCAN single point with Bader charges (7 atoms, 540 k-points): 14 s on 16 vCPUs (AMD EPYC)."]}}